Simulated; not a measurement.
{"property": "binding of a point defect to a dislocation", "host": "GaAs", "host_structure": "zinc-blende", "dislocation": "perfect 60° dislocation", "burgers_vector": "1/2⟨110⟩, 4.01 Å long", "line": "⟨110⟩", "glide_plane": "{111}", "core": "Ga core", "form": "glide set, with a 5/7 ring and a single period (rings as seen along the line)", "defect": "Ga in place of As", "series": ["Substitutes for As, and its vacancy, at the perfect 60° dislocation (Ga core) in GaAs, by defect", "Ga in place of As at the dislocations of GaAs, by dislocation"], "definition": "The defect's energy in the perfect crystal less that at its best place found at the core, each over the same cell without it, so that a positive value means attraction. The defect is defined by the atoms added and removed, and may take any shape. The main value has the Fermi level at the middle of each method's own gap, and on each side the charge that HSE06 makes stable there, among those found. The cores' own bands keep their filling.", "cell": "A periodic cell of 576 atoms, 16.0 Å long along the line, has two straight dislocations of opposite sign. Each lies 20 Å from the nearest other, and the cell was strained to cancel its mean stress, except along the line. They were begun undissociated, and the cell is too small for widely split partials. The two cores are chemically unlike, and can carry opposite charges, which shifts each one's electrostatic potential. One dislocation takes the defect.", "method": "Plane-wave PAW DFT in our DFT code, at 0 K, with no vibrations or spin–orbit coupling. Every run has a cutoff of 330 eV (the middle of its fade, and below the program's default for many elements), with our DFT code's larger frozen core for As, and Gaussian smearing of 0.01 eV. r²SCAN relaxed the structures, at its own lattice. The values in HSE06 and a dielectric-dependent r²SCAN hybrid (8.6% exact exchange, which is 1/ε∞ in r²SCAN) are single points on those. Each supercell's energy follows our DFT code's search for lower electronic states, magnetic ones included. The reference is a perfect supercell of 576 atoms with the same length along the line. Forces are under 0.02 eV/Å, at the k-point (¼, ¼, ¼). Charged cells have Kumagai and Oba's correction, with r²SCAN's static permittivity (a mean of 13.7), and the two cells are aligned by the potential at the atoms farthest from the cores. A charge counts only where our own test finds its carriers bound to the defect, and not spread through the cell or along a core. A carrier that only a hybrid's own relaxation would trap is missed.", "search": "At the core the learned potential PET-MAD made 57 relaxations, from unlike sites and from random leaps. At each charge of the main search another learned potential relaxed 37 starts. DFT relaxed 23 structures: the lowest of those and some sites picked for their strain or bonding, and at other charges its own lowest and some with a bond opened. The perfect crystal was searched likewise, with 15 in DFT.", "known_errors": "This kind of calculation missed its small check against measurements. In Si, r²SCAN binds neutral O 44% and neutral B 90% more strongly than measured, and neutral Au 53% more weakly, though measurements average over sites. A weaker check of sites, mostly against images of nitride alloys, passed with 9 of 10: in eight cases in GaN, AlN and diamond (four from one experiment) r²SCAN puts the solute on the observed side of the core, as its size alone would, and in GaN it picks the dislocation that gathers more Al, but not the one that gathers more Mg. Binding energies in other hosts, and the charge levels, are unchecked. In 15 repeats, a cell with 1.8 times the atoms changed r²SCAN's binding by 0.025 eV (3%) on average, and by up to 0.08 eV (20%) for a charged dopant in GaAs. In 5, a longer line changed it by 0.016 eV (1%) on average. In 29 random cases, two searches from different seeds, one twice as wide and neither with exchanges of atoms, gave main values within 0.05 eV in 25. For a vacancy and an interstitial in SiC they differed by 0.6 and 0.7 eV (19 and 66%). In 6 cases the energy at some charge differed by over 0.1 eV, so the other charges and the levels are less sure. On 67 bindings in 14 semiconductors, r²SCAN in VASP differed by 0.024 eV (2%) on average, and at most by 0.18 eV (43%), for Cu in InP. That leaves out five in which VASP ended in another spin state, and those in which it gave no value. In 58 tests of r²SCAN, PBEsol and RPBE on small cells, these settings gave forces within 0.5% of those at 600 eV with the default cores.", "doubts": ["A charged defect's binding here includes the electrostatic potential of a charged line, which depends on the distance to the other core, and in a real crystal on its screening."], "charge": {"at_the_core": -2, "in_the_perfect_crystal": -1}, "binding_energy_eV": {"r²SCAN": 1.09, "HSE06": 1.19, "dielectric-dependent r²SCAN hybrid": 1.15}, "agreement": "All find attraction. They span 0.10 eV, or 9% of their mean size.", "by_charge": {"+2": {"r²SCAN at the core": "leaves holes in a band", "r²SCAN in the perfect crystal": "4 Ga at 2.40–2.53 Å, 0.0 μB, and metastable, as freeing carriers to a band gains 0.10 eV"}, "+1": {"r²SCAN at the core": "not calculated", "r²SCAN in the perfect crystal": "4 Ga at 2.42–2.57 Å, 1.0 μB"}, "0": {"r²SCAN at the core": "5 Ga at 2.43–2.72 Å, 0.0 μB", "r²SCAN in the perfect crystal": "4 Ga at 2.40–2.49 Å, 0.0 μB", "binding_eV": {"r²SCAN": 1.12, "HSE06": 1.35}}, "−1": {"r²SCAN at the core": "4 Ga at 2.50–2.53 Å, 1.0 μB", "r²SCAN in the perfect crystal": "4 Ga at 2.38–2.52 Å, 1.0 μB", "binding_eV": {"r²SCAN": 0.93, "HSE06": 1.01}}, "−2": {"r²SCAN at the core": "4 Ga at 2.40–2.49 Å, 0.0 μB", "r²SCAN in the perfect crystal": "4 Ga at 2.36 Å, 0.0 μB", "binding_eV": {"r²SCAN": 1.14, "HSE06": 1.24}}}, "charge_levels": {"about": "Transitions between the charges that count, in eV above the perfect crystal's valence edge, so with no shallow, hydrogen-like ones. HSE06 has only the charges that r²SCAN makes stable, or nearly so, in or near its gap, at the core or in the crystal. The core's are given only within the window in which the clean core stays neutral, as judged by the clean array's bands and by opening or forming a bond to trap two carriers, with like trials of one.", "r²SCAN": {"crystal's_gap": 0.96, "in_the_perfect_crystal": {"+1/0": 0.05, "0/−1": 0.21, "−1/−2": 0.52}, "window": [0.16, 0.72], "at_the_core": {"0/−2": 0.35}, "binding_eV_with_the_Fermi_level_at_the_window's_ends": [1.12, 1.14]}, "HSE06": {"crystal's_gap": 1.36, "in_the_perfect_crystal": {"+1/0": 0.13, "0/−1": 0.33, "−1/−2": 0.73}, "window": [0.17, 1.08], "at_the_core": {"0/−2": 0.58}, "binding_eV_with_the_Fermi_level_at_the_window's_ends": [1.35, 1.24]}}, "by_place": {"about": "r²SCAN's binding at each unlike place that it relaxed, with the charge 0 there and in the perfect crystal. It leaves out 1 where the defect didn't hold that charge or the other dislocation changed, which may be lower.", "columns": ["x from the core's middle (Å)", "y", "the clean site's volume (% over the crystal's)", "nearest atoms", "binding (eV)"], "rows": [[2.8, -0.3, 1.6, "5 Ga at 2.43–2.72 Å", 1.12], [-2.1, -0.3, 2.1, "4 Ga at 2.46–2.58 Å", 0.82], [-0.6, 3.0, -5.9, "4 Ga at 2.36–2.55 Å", 0.75], [0.0, -2.8, 15.2, "3 Ga at 2.44–2.52 Å", 0.71], [-0.7, -3.6, 15.2, "3 Ga at 2.40–2.44 Å", 0.6], [-9.8, 9.5, 0.2, "4 Ga at 2.38–2.47 Å", 0.15, "between the dislocations"]]}, "structures_in_r²SCAN": {"about": "Of the main states. Atoms are given in Å from the guest, with z along the line, and at the core y normal to {111}. The crystal's nearest neighbours are 2.45 Å apart. A Löwdin charge depends on its basis, and suits only a comparison of the two places.", "clean_core": {"period_ang": 4.01, "in_8.02_ang_of_line": {"rings_of_3_4_5_or_7_atoms": {"5": 2, "7": 6}, "atoms_without_their_four_usual_neighbours": {"Ga bonded to 2 As and 1 Ga": 2, "Ga bonded to 3 As and 1 Ga": 2}}, "shortest_and_longest_bonds_ang": {"Ga–As": [2.38, 2.65], "Ga–Ga": [2.42, 2.42]}, "least_and_greatest_bond_angle_deg": [93, 143]}, "at_the_core": {"ang_from_the_core's_middle": 3.3, "side": "away from the extra half-plane (stretched)", "clean_site's_Voronoi_volume_percent_over_the_crystal's": 15.2, "clean_site's_neighbours": {"Ga": 4}, "electron's_potential_energy_at_the_clean_site_over_the_far_atoms'_eV": -0.29, "nearest_atoms": "4 Ga at 2.40–2.49 Å", "ang_off_its_site": 0.07, "host_atoms_that_moved_over_0.3_bonds": 0, "Lowdin_charge_e": -0.28, "moment_added_to_the_cell_muB": 0.0, "charge_correction_eV": 0.19, "atoms": ["Ga 0.00 0.00 0.00", "Ga -1.41 0.59 1.85", "Ga -1.38 0.63 -1.96", "Ga -0.06 -2.48 0.08", "Ga 2.39 0.65 0.32", "As -0.06 -0.04 -3.99", "As 3.65 -0.24 -1.66", "As -0.03 -0.05 4.02", "As -2.16 3.04 1.60", "As 1.10 -3.53 -1.87", "As 1.10 -3.52 2.11", "As -3.80 -0.26 1.89", "As -2.40 -3.54 0.02", "As 3.65 -0.24 2.30", "As -3.77 -0.25 -2.15"]}, "in_the_perfect_crystal": {"nearest_atoms": "4 Ga at 2.38–2.52 Å", "ang_off_its_site": 0.07, "host_atoms_that_moved_over_0.3_bonds": 0, "Lowdin_charge_e": -0.25, "moment_added_to_the_cell_muB": 1.0, "guest's_Hirshfeld_moment_muB": 0.2, "charge_correction_eV": 0.05, "atoms": ["Ga 0.00 0.00 0.00", "Ga -1.19 0.84 1.88", "Ga 2.22 0.85 -0.11", "Ga -0.08 -2.38 -0.13", "Ga -1.19 0.81 -2.07", "As 1.10 -3.25 1.90", "As 3.44 0.04 1.91", "As -0.06 0.03 3.94", "As -1.18 3.28 -2.04", "As -1.20 3.30 1.99", "As -3.52 0.03 1.99", "As 3.48 0.03 -2.06", "As 2.32 3.31 -0.05", "As 1.13 -3.30 -2.07", "As -2.36 -3.30 -0.06", "As -3.51 0.00 -2.04", "As -0.01 0.00 -4.06"]}}, "run_times": ["r²SCAN relaxation of the host alone in the dipole's cell, with a search for lower electronic states, in our DFT code (576 atoms): 45 s on one H200.", "a search of a defect's sites and shapes, with the learned potential PET-MAD, 2 runs (576 atoms): 262 to 379 s each on 16 vCPUs (AMD EPYC).", "r²SCAN relaxation of the defect in the dipole's cell, with a search for lower electronic states, in our DFT code, 23 runs (576 atoms): 49 to 312 s each on one H100.", "relaxations with a learned potential, and not DFT, 9 runs (576 atoms): 4 to 11 s each on one shared H100.", "r²SCAN relaxation of the host after the guest has left, in the dipole's cell, with a search for lower electronic states, in our DFT code (576 atoms): 59 s on one H100.", "HSE06 single point of the defect in the dipole's cell, with a search for lower electronic states, in our DFT code, 3 runs (576 atoms): 102 to 117 s each on one H100.", "HSE06 single point of the host alone in the dipole's cell, with a search for lower electronic states, in our DFT code (576 atoms): 92 s on one H200.", "r²SCAN relaxation of carriers that the clean core traps, in the dipole's cell, with a search for lower electronic states, in our DFT code, 5 runs (576 atoms): 67 to 129 s each on one H100.", "r²SCAN relaxation of carriers that the clean core traps, in the dipole's cell, with a search for lower electronic states, in our DFT code (576 atoms): 73 s on one H200.", "dielectric-dependent r²SCAN hybrid single point of the defect in the dipole's cell, with a search for lower electronic states, in our DFT code (576 atoms): 130 s on one H100.", "dielectric-dependent r²SCAN hybrid single point of the host alone in the dipole's cell, with a search for lower electronic states, in our DFT code (576 atoms): 111 s on one H200.", "r²SCAN relaxation of the host alone in the perfect supercell, with a search for lower electronic states, in our DFT code (576 atoms): 41 s on one H100.", "r²SCAN relaxation of the defect in the perfect supercell, with a search for lower electronic states, in our DFT code, 9 runs (576 atoms): 51 to 236 s each on one H200.", "r²SCAN relaxation of the defect in the perfect supercell, with a search for lower electronic states, in our DFT code, 6 runs (576 atoms): 48 to 174 s each on one H100.", "HSE06 single point of the defect in the perfect supercell, with a search for lower electronic states, in our DFT code, 4 runs (576 atoms): 88 to 1,352 s each on one H200.", "HSE06 single point of the host alone in the perfect supercell, with a search for lower electronic states, in our DFT code (576 atoms): 87 s on one H200.", "HSE06 single point of the defect in the perfect supercell, with a search for lower electronic states, in our DFT code (576 atoms): 174 s on one H100.", "dielectric-dependent r²SCAN hybrid single point of the defect in the perfect supercell, with a search for lower electronic states, in our DFT code (576 atoms): 130 s on one H200.", "dielectric-dependent r²SCAN hybrid single point of the host alone in the perfect supercell, with a search for lower electronic states, in our DFT code (576 atoms): 114 s on one H200."]}